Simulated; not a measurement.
{"formula": "La3NiAu", "space_group": "C2/m", "property": "magnetic ground state among collinear orders", "method": {"name": "r²SCAN", "program": "dft", "known_error": "On metals with no moment on V to Ni or in an f shell in our tests, it told rightly whether a magnet has a net moment or is an antiferromagnet in 4 of 7, gave moments to 7 of 18 that have no magnetic order, and made weak magnets' moments several times too large. Its competing phases and elements may have used any of our builds. Put on one zero, their energies agreed within 0.13 meV per atom in nine of ten, but about one magnetic run in fifty ended in another state."}, "notes": ["The moments are spins alone, and a site's is that within a sphere whose radius is about 0.4 of its atom's shortest bond.", "A label such as La1 counts that element's sites, in the structure's order.", "The values with spin–orbit coupling rest on a further run, with no atom moved and the spins started along c. All the others leave it out."], "caution": "Some of these results are doubtful; see the notes after them.", "values": {"magnetic_order": "ferromagnetic", "kind_of_order_is_decided_in_this_method": false, "net_moment_μB_per_formula_unit": 0.58, "magnetisation_T": 0.048, "site_moments_μB": {"La1": 0.11, "La3": 0.07}, "spin_polarisation_at_fermi_level_percent": -3, "with_spin_orbit": {"net_spin_moment_μB_per_formula_unit": 0.61}, "without_it_on_the_same_k_points": {"net_spin_moment_μB_per_formula_unit": 0.6}, "list_of_orders": [{"order": "parallel spins", "energy_meV_per_magnetic_atom": 0}, {"order": "no moments", "energy_meV_per_magnetic_atom": 16.2}]}, "structure": {"cell": {"a": 16.359, "b": 4.023, "c": 8.595, "beta": 94.76}, "sites": [["La", "4i", 0.0497, 0, 0.3115], ["La", "4i", 0.2395, 0, 0.7019], ["La", "4i", 0.3924, 0, 0.0366], ["Ni", "4i", 0.213, 0, 0.0698], ["Au", "4i", 0.4033, 0, 0.4199]], "relaxed_in": "r²SCAN", "starting_structure": "a calculated one from the Alexandria database"}, "ground_state": {"method": "r²SCAN", "program": "dft", "energy_above_hull_meV_per_atom": 17}, "notes_on_the_results": {"notes": ["By their coarse meshes of k-points, the list's energies can be several meV off.", "The polarisation is averaged over about 0.1 eV, and is negative since it favours the minority spin.", "The magnetic order is undecided, since a rougher run with opposed spins, which are slight within the atomic spheres, ended near or below parallel spins and wasn't followed up. The values are for the lowest of the other states. DFT often gives a metal weak moments that the real one lacks, so this one's may not be real.", "No state is clearly lower than this one, of those found from seven collinear starts. The list's distances and energies, per magnetic atom, are from rougher runs with fewer k-points, on the structure relaxed from parallel spins. With the two compared states relaxed and with the full k-points, the best other state lies 12.9 meV per magnetic atom higher. One rougher run, whose opposed spins are slight within the atomic spheres, ended level with parallel spins, and isn't counted among the other states. So parallel spins may lead by less or not at all. The atoms that count as magnetic here are 2/3 of the La."]}}